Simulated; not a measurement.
{"formula": "As2O3", "space_group": "P2_1/c", "property": "an insulator's gap by GW with its levels iterated, and r²SCAN's screening held", "method": {"name": "evGW₀, starting from the crystal as relaxed in r²SCAN+rVV10", "program": "VASP 6.6.1; our DFT code", "as_run": ["evGW₀, by VASP on top of our DFT code's G₀W₀, on the structure that r²SCAN+rVV10 relaxed in our DFT code, without spin–orbit coupling or phonons. The levels in G are iterated, while the orbitals and the screening stay r²SCAN's."], "by_quantity": ["band gap, least direct gap: evGW₀"], "in_general": "The quasiparticle levels are put back into the Green's function until they reproduce themselves, while the orbitals and the screening stay r²SCAN's. That suits s and p semiconductors, and fails where r²SCAN's bands are poor. Spin–orbit coupling and phonons are left out. On nine simple solids it missed measured gaps, with phonons' effect removed, by 0.1 eV on average and 0.4 at worst. Our DFT code calculates the first step and VASP the further cycles. Our own scripts extrapolate the first step in plane waves and k-points, add the cycles' change, and interpolate onto denser bands."}, "notes": ["evGW₀, by VASP on top of our DFT code's G₀W₀, on the structure that r²SCAN+rVV10 relaxed in our DFT code, without spin–orbit coupling or phonons. The levels in G are iterated, while the orbitals and the screening stay r²SCAN's."], "values": {"band_gap_by_evGW₀_in_eV": 6.23, "least_direct_gap_by_evGW₀_in_eV": 6.39}, "structure": {"cell": {"a": 4.525, "b": 12.846, "c": 6.68, "beta": 127.92}, "sites": [["As", "4e", 0.1551, 0.1481, 0.1493], ["As", "4e", 0.2852, 0.099, 0.7412], ["O", "4e", -0.0005, 0.5998, 0.6564], ["O", "4e", 0.1408, 0.2177, 0.5678], ["O", "4e", 0.313, 0.6399, 0.4491]], "relaxed_in": "r²SCAN+rVV10", "starting_structure": "a measured one from the Crystallography Open Database"}, "notes_on_the_results": {"notes": ["Band gap by evGW₀: 6.23 eV, indirect, from a point near k = (0.09, 0.06, 0.02) to a point near k = (0.38, 0, −0.63). The least direct gap is 6.39 eV, at a point near k = (0.32, 0, −0.61). Here k is in the reciprocal axes of the conventional cell.", "Between the two edge states r²SCAN gives a gap of 4.24 eV, one step of GW from it gives 6.00 and evGW₀ gives 6.23.", "One step keeps only the share Z of the correction, 0.79 at the top and 0.82 at the bottom, and iterating the levels restores part of the rest.", "Convergence: the first step is our DFT code's, extrapolated in its k-mesh and basis, with a remainder that is fitted to higher cutoffs in small cells. What the cycles add to it is VASP's, on 6 k-points with the screening cut off at 100 eV. The numerical error is about ±0.10 eV, its largest part from the first step's extrapolations."], "on_the_method": {"caveats": ["The numerical error is about ±0.10 eV, its largest part from the first step's extrapolations."], "uncertainty_of_the_calculation": {"band gap": "0.1 eV"}}}, "run_times": {"this_calculation": ["Our DFT code, G₀W₀@r²SCAN quasiparticle energies with their ground state, 3 runs (20 atoms): from 96 s (4 k-points, 792 bands, 100 eV screening cutoff) to 6.6 min (10 k-points, 792 bands, 100 eV screening cutoff) on 4 vCPUs (AMD EPYC), summing to 11 min.", "Our DFT code, G₀W₀@r²SCAN quasiparticle energies with their ground state, 2 runs (20 atoms): 2.7 min (4 k-points, 1,570 bands, 165 eV screening cutoff) and 5.7 min (18 k-points, 792 bands, 100 eV screening cutoff) on 16 vCPUs (AMD EPYC).", "Our DFT code, G₀W₀@r²SCAN quasiparticle energies with their ground state (20 atoms, 4 k-points, 3,012 bands, 260 eV screening cutoff): 9.5 min on 60 vCPUs (AMD EPYC).", "Our DFT code, r²SCAN+rVV10 single point with band energies (20 atoms, 30 k-points, bands at 13 k-points): 10 s on 16 vCPUs (AMD EPYC).", "Our DFT code, r²SCAN+rVV10 single point with band energies (20 atoms, 30 k-points, bands at 1 k-point): 18 s on 4 vCPUs (AMD EPYC)."]}}